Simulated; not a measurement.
{"formula": "CeEu2TaO6", "space_group": "P2_1/c", "property": "orbital make-up of the electronic states", "method": {"name": "r²SCAN+U (U = 1 eV on Ce), with Löwdin's projections of the states", "program": "dft", "known_error": "We haven't tested it with a U on an f shell, and without a U another choice of orbitals often changes a share by 10 to 60% of itself, and typically moves a centre by 0.1 eV, or by 0.3 for an early metal's d and 0.7 for a metal's p."}, "notes": ["The DFT code projects the states on free atoms' orbitals, made orthogonal by Löwdin's method, and our own script averages over energy, so counts and shares are approximate.", "A shell's centre is the mean energy of the middle 80% of its filled states, over all its element's atoms, and its marks are the means around their 10% and 90% points. Its count includes its share of the bonds, so a formally empty shell has one too.", "What a shell has below the lowest energy that is counted, as in the 2s bands of N, O and F, is left out, so its count can be short.", "Energies are from the valence-band top, and states are counted down to −12 eV. A shell may have gaps between its marks, so its centre is a mean and needn't be a level. Weight in a distant band can pull a mark far out, and the centre too.", "The U lowers the filled states of the shell that it acts on and raises the empty ones, so these figures depend on its size.", "The shares of the highest filled and the lowest empty state are means over any states that are degenerate with them. Those within 0.3 eV can differ, since a flatter band nearby can outweigh that state.", "The rest of the states lies in shells that aren't named, such as most elements' outer s, or in no orbital, as between the atoms. Most metals' empty p shells aren't projected on, so their neighbours' counts and shares take in part of that weight.", "The d shells of Ce and Eu are wide enough to take in part of the neighbours' states, so their weight in the filled states can be too high.", "These states are calculated without spin–orbit coupling, which would split Ce 4f, Eu 4f and Ta 5d.", "The remaining notes are on the crystal's structure and ground state.", "r²SCAN can make the volume of a compound of divalent Eu 5% too small.", "r²SCAN puts europium's filled 4f states too high, so the real gap may be much wider than r²SCAN's.", "With spin–orbit coupling a gap in r²SCAN+U is usually too narrow, so it needn't be nearer the real one than the gap without.", "r²SCAN+U can choose the wrong magnetic order, or give one to a crystal that really has none."], "caution": "The crystal's structure or ground state is in some doubt; see the notes after the results.", "values": {"filled_shells": {"Ce 5d": {"electrons_per_atom": 1.2, "centre_eV": -5.9, "lower_mark_eV": -7.4, "upper_mark_eV": -3.3}, "Ce 4f": {"electrons_per_atom": 1.2, "centre_eV": -1.11, "lower_mark_eV": -4.8, "upper_mark_eV": -0.6}, "Eu 5d": {"electrons_per_atom": 0.8, "centre_eV": -5.64, "lower_mark_eV": -7.1, "upper_mark_eV": -3.7}, "Eu 4f": {"electrons_per_atom": 6.9, "centre_eV": -0.13, "lower_mark_eV": -0.2, "upper_mark_eV": 0.0}, "Ta 5d": {"electrons_per_atom": 2.3, "centre_eV": -6.85, "lower_mark_eV": -7.4, "upper_mark_eV": -5.4}, "O 2p": {"electrons_per_atom": 4.8, "centre_eV": -5.4, "lower_mark_eV": -7.1, "upper_mark_eV": -4.2}}, "shares_within_0.3_eV_of_the_valence_band_top_percent": {"Eu 4f": 97, "O 2p": 1, "Ce 4f": 1, "Ta 5d": 1}, "shares_within_0.3_eV_of_the_conduction_band_bottom_percent": {"Ta 5d": 48, "Ce 5d": 19, "Eu 5d": 9, "Eu 4f": 9, "O 2p": 7, "Ce 4f": 6, "the rest": 3}, "shares_of_the_highest_filled_state_percent": {"Eu 4f": 92, "Ce 4f": 6, "O 2p": 1}, "shares_of_the_lowest_empty_state_percent": {"Ta 5d": 45, "Ce 5d": 27, "Eu 5d": 13, "Eu 4f": 9, "O 2p": 4, "the rest": 2}, "other_spins_edge_below_the_valence_band_top_eV": 3.83, "other_spins_edge_above_the_conduction_band_bottom_eV": 0.01, "top_and_bottom_have_opposite_spins": false}, "structure": {"cell": {"a": 5.823, "b": 6.029, "c": 10.151, "beta": 124.7}, "sites": [["Ce", "2a", 0, 0, 0], ["Eu", "4e", 0.2644, 0.0527, 0.7484], ["Ta", "2d", 0.5, 0, 0.5], ["O", "4e", 0.1652, 0.0425, 0.2741], ["O", "4e", 0.2759, 0.6823, 0.0529], ["O", "4e", 0.3883, 0.2254, 0.0636]], "relaxed_in": "r²SCAN+U (U = 1 eV on Ce)", "starting_structure": "a calculated one from the Open Quantum Materials Database"}, "ground_state": {"method": "r²SCAN+U", "program": "dft", "energy_above_hull_meV_per_atom": 20, "magnetic_order": "ferromagnetic"}, "notes_on_the_results": {"notes": ["The remaining notes are on the crystal's structure and ground state.", "Learned potentials relaxed some other structures of this formula and put them higher, and DFT didn't calculate them, so one may still be lower.", "Going by its formulas, the lowest mixture of competing phases holds more trivalent Eu than the crystal does. r²SCAN binds that ion too weakly, and so puts the crystal too low against that mixture.", "The electrons with a U may settle in several states, and this is the lowest that a search found in this cell."]}, "run_times": {"this_property": ["r²SCAN+U single point with density of states (20 atoms, 100 k-points, 630-point k-mesh for the density of states, spin-polarised): 3.9 min on 16 vCPUs (Intel Xeon)."]}}